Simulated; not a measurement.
{"formula": "Y2CoPtSi4", "space_group": "Amm2", "property": "optical response and colour of a metal", "method": {"name": "r²SCAN", "program": "dft", "known_error": "In our tests on 21 metals, its reflectance near 633 nm missed the measured one by 4 percentage points in the median, but by 19 to 28 in copper, TiN and AuAl₂, and in an earlier test by 38 in VN."}, "notes": ["The spectrum is that of independent particles, without local fields or spin–orbit coupling. The free electrons' damping isn't calculated, but taken as 0.1 eV. The transitions between bands are smeared by 0.1 eV, and their lifetimes, which would smooth peaks and dips, are left out.", "A reflectance is a flat surface's at normal incidence, and the colour is that of its mirror reflection in daylight. They and ε are means over polarisations. The film is free-standing and has that mean ε, and the sunlight is AM1.5G. The sphere is far smaller than the wavelength, and a value for a range is a mean over photon energy.", "The lowest plasmon is taken as the first energy at which ε₁ rises through zero with an ε₂ under 2, or under 5 if that zero is sharp. The strongest peak of energy loss can lie far higher. Over 8 eV ε₁ often grazes zero, so the plasmon can be many eV wide, and another zero could have counted. Its energy hasn't been tested against measurement.", "The remaining notes are on the crystal's structure and ground state.", "r²SCAN puts the magnetic metals Cr, Fe and Co too low in energy beside many of their compounds, so one that has been made can seem unstable, most of all where that element is among its competing phases."], "values": {"unscreened_plasma_energy_of_free_electrons_eV": 4.67, "least_unscreened_plasma_energy_over_polarisations_eV": 2.69, "polarisation_of_plasmon_and_onset": "along a", "lowest_plasmon_eV": 17.34, "interband_onset_eV": null, "reflectance_percent": {"450 nm": 44, "550 nm": 46, "633 nm": 44, "650 nm": 45}, "permittivity_at_633_nm": {"ε1": 2.9, "ε2": 12}, "interband_ε2": {"0.5 eV": 53, "0.75 eV": 33, "1 eV": 24, "1.25 eV": 18, "1.5 eV": 16, "2 eV": 12, "3 eV": 12, "5 eV": 9.4}, "colour_CIELAB": {"L*": 73, "a*": -3, "b*": 1, "C*": 3}, "sunlight_absorbed_by_an_opaque_piece_percent": 44, "daylight_through_a_10_nm_film_percent": 30, "width_of_hyperbolic_range_eV": 0.0, "absorption_of_a_small_sphere_in_water_um2_per_um3": {"400 to 700 nm": 17, "700 to 1350 nm": 7.6}, "mean_interband_ε2_from_800_to_2500_nm": 26}, "structure": {"cell": {"a": 4.048, "b": 4.066, "c": 16.562}, "sites": [["Y", "2a", 0, 0, 0], ["Y", "2b", 0.5, 0, 0.2099], ["Co", "2a", 0, 0, 0.7824], ["Pt", "2b", 0.5, 0, 0.4283], ["Si", "2a", 0, 0, 0.3459], ["Si", "2a", 0, 0, 0.6483], ["Si", "2b", 0.5, 0, 0.5705], ["Si", "2b", 0.5, 0, 0.8455]], "relaxed_in": "r²SCAN", "starting_structure": "a calculated one from the Open Quantum Materials Database"}, "ground_state": {"method": "r²SCAN", "program": "dft", "energy_above_hull_meV_per_atom": 36, "magnetic_order": "none"}, "notes_on_the_results": {"notes": ["The free electrons' plasma energy is 4.67 eV (5.6 along a, 5.2 along b and 2.7 along c). The plasmon is given for light polarised along a, where the crystal conducts best. That polarisation's ε₁ first rises through zero at 2.29 eV, but with an ε₂ of 13 that is too damped to count as a plasmon. The lowest zero that is sharp, or has little loss, is the plasmon at 17.34 eV.", "Up to 8 eV, the mean ε₂ of the transitions between bands has a local peak of 16 at 2.3 eV. For light polarised along a, the ε₂ of the transitions between bands is already over 1 at 0.3 eV, the lowest energy that is looked at, so no onset is given. A clear window, in which it stays under 1 just above the plasmon, is looked for only where the plasmon lies under 5 eV.", "At 633 nm, by axis, ε is −3.0 + 11i along a, 3.7 + 10i along b and 8.2 + 15i along c. Depending on the polarisation, it reflects 50% along a, 38% along b and 44% along c, a contrast of 13 points by the unrounded values.", "The absorption of a small sphere of it in water has no strong, clear peak between 0.5 and 5 eV, but rises to 50 μm² per μm³ by 5 eV. The sphere's plasmon needs ε₁ near −3.5 and a small ε₂.", "From 3.50 eV to 5.32 eV, ε₁ is negative for one polarisation and positive for another, and that is the widest of several such stretches. But to count as hyperbolic it has to be larger in size than ε₂ in both, and no such range is 0.05 eV wide. Within that stretch it comes nearest at 3.76 eV, where ε is −0.06 + 10i along a, 1.9 + 11i along b and −2.5 + 14i along c."]}, "run_times": {"this_property": ["r²SCAN single point with independent-particle optics (8 atoms, 448 k-points, 224-point k-mesh for the optics, 99 bands, k·p interpolation between the k-points): 94 s on 4 vCPUs (AMD EPYC)."]}}